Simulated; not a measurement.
{"formula": "SnSe2", "space_group": "R-3m", "property": "infrared spectrum", "method": {"name": "r²SCAN+rVV10, from the harmonic vibrations at Γ and the Born charges, with the response to a field in r²SCAN", "program": "dft", "known_error": "In our tests of r²SCAN on 200 measured infrared and Raman lines of 41 crystals, half of the frequencies were within 1.6% and nine in ten within 7%, soft ones worst, but no intensity was compared with a measurement."}, "notes": ["By symmetry, the optical modes are A1g + Eg, seen in Raman spectra alone; and A2u + Eu, seen in infrared spectra alone.", "Only a few kinds of bond are examined in naming a mode's motion, so it may also stretch others.", "The lines are at their harmonic, transverse frequencies. Stability away from Γ wasn't calculated. Intensities are areas, averaged over directions and for a mole of the formula as it's written. A relative one has the largest as 100, and is null where symmetry forbids the line. Brackets give the direction of the field that is absorbed. Only the main shares of the kinetic energy are given.", "The values leave out spin–orbit coupling."], "caution": "The crystal's structure or ground state is in some doubt; see the notes after the results.", "structure": {"cell": {"a": 3.824, "c": 19.029}, "sites": [["Sn", "3a", 0, 0, 0], ["Se", "6c", 0, 0, 0.2506]], "relaxed_in": "r²SCAN+rVV10", "starting_structure": "a calculated one from the Alexandria database"}, "values": {"infrared_active_lines": 2, "strongest_line_cm-1": 148, "its_intensity_km_per_mol": 710, "total_intensity_km_per_mol": 748, "highest_polar_longitudinal_frequency_cm-1": 260, "lines": [{"frequency_cm-1": 110, "symmetry": "Eg", "relative_intensity": null, "raman_active": true, "kinetic_energy": "Se 100%"}, {"frequency_cm-1": 148, "symmetry": "Eu (⊥ c)", "relative_intensity": 100, "raman_active": false, "kinetic_energy": "Sn 57%, Se 43%", "motion": "stretches Sn–Se"}, {"frequency_cm-1": 191, "symmetry": "A1g", "relative_intensity": null, "raman_active": true, "kinetic_energy": "Se 100%"}, {"frequency_cm-1": 252, "symmetry": "A2u (∥ c)", "relative_intensity": 5, "raman_active": false, "kinetic_energy": "Sn 57%, Se 43%", "motion": "stretches Sn–Se"}]}, "ground_state": {"method": "r²SCAN+rVV10", "program": "dft", "energy_above_hull_meV_per_atom": 6, "magnetic_order": "none"}, "notes_on_the_results": {"notes": ["The Born charges, as means over directions and each element's atoms, are 3.85 for Sn and −1.93 for Se. A line's dipole needn't follow from the mean Born charges, since their principal values run from 1.63 to 4.97 for Sn and from −2.48 to −0.81 for Se.", "The remaining notes are on the crystal's structure and ground state.", "The crystal's relaxation began in space group C2/m with 3 atoms in the primitive cell, and ended within 0.03 Å of the higher symmetry of space group R-3m.", "The crystal lies 6 meV per atom above another structure of this formula, a measured one (COD 1548807) in space group P-3m1.", "At its size, the gap in r²SCAN+rVV10 is typically 20 to 40% too narrow, by our tests, and can be under half the real one."]}, "run_times": {"this_property": ["r²SCAN+rVV10 finite-difference Γ-point phonons with their ground state (3 atoms, 500 k-points): 13 s on 16 vCPUs (AMD EPYC).", "r²SCAN DFPT permittivity and Born charges with their ground state (3 atoms, 500 k-points, further k-points of its own for the field's response): 38 s on 4 vCPUs (AMD EPYC).", "Together these used 6.0 vCPU-minutes."]}}